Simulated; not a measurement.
{"formula": "Ag2NiGeS4", "space_group": "P1", "property": "relaxed structure and formation energy", "method": {"name": "r²SCAN", "program": "dft", "known_error": "On compounds other than oxides and halides in our tests, it missed measured formation enthalpies by 0.06 eV per atom and volumes by 1.6% on average. Its competing phases and elements may have used any of our builds. Put on one zero, their energies agreed within 0.13 meV per atom in nine of ten, but about one magnetic run in fifty ended in another state."}, "notes": ["A learned potential took the relaxation's first steps, and DFT finished it. No distortion of lower symmetry was looked for, except any that an order of spins or orbitals brings, so the crystal may be unstable against one.", "The hull is built from a list of measured and predicted phases of these elements, in the same method. Most of those were relaxed by a learned potential and then loosely by DFT, which in a few left the potential's cell as it was.", "In our tests the cohesive energies of 22 transition metals missed by 0.4 eV per atom on average, and a compound carries its elements' errors in proportion.", "A label such as Ag1 counts that element's sites, in the structure's order.", "Our list of phases has no other structure of this formula, so none was compared.", "Its gap is called direct or indirect in the zone of the magnetic cell, which is twice as large as the crystal's primitive cell and folds its bands.", "r²SCAN can choose the wrong magnetic order, or give one to a crystal that really has none."], "caution": "Some of these results are doubtful; see the notes after them.", "values": {"formation_energy_eV_per_atom": -0.331, "energy_above_hull_meV_per_atom": 16, "cohesive_energy_eV_per_atom": 3.59, "band_gap_eV": 0.47, "gap_is_direct": false, "least_direct_gap_eV": 0.56, "density_g_per_cm3": 4.74, "volume_Å3_per_atom": 20.8, "magnetic_order": "antiferromagnetic", "kind_of_order_is_decided_in_this_method": true, "net_moment_μB_per_formula_unit": 0.0, "dimensions_of_bonding": 3, "is_polar": true, "nearest_neighbours_Å": {"Ge–S": 2.23, "Ni–S": 2.25, "Ag–S": 2.53}, "neighbours": {"Ag1 and Ag2": "4 S at 2.53 to 2.58 Å [AgS₄ tetrahedron, angles 97 to 122°]", "Ni": "4 S (2 at 2.25, 1 at 2.27 and 1 at 2.29 Å) [NiS₄ tetrahedron, angles 101 to 123°]", "Ge": "4 S (1 at 2.23, 2 at 2.24 and 1 at 2.25 Å) [GeS₄ tetrahedron]", "S1, S2, S3 and S4": "1 Ge at 2.23 to 2.25 Å, 1 Ni at 2.25 to 2.29 Å and 2 Ag at 2.53 to 2.58 Å"}, "shortest_distances_of_other_pairs_Å": {"Ag–Ni": 3.64, "Ni–Ge": 3.72, "Ag–Ge": 3.78, "Ag–Ag": 3.78}, "lowest_mixture_of_other_formulas": [{"formula": "Ag2GeS3", "space_group": "Cc", "share_of_atoms": 0.75, "formation_energy_eV_per_atom": -0.301, "structure_is_from": "our own calculations"}, {"formula": "NiS", "space_group": "P6_3/mmc", "share_of_atoms": 0.25, "formation_energy_eV_per_atom": -0.486}], "energy_above_that_mixture_meV_per_atom": 16}, "structure": {"cell": {"a": 5.552, "b": 5.744, "c": 6.432, "alpha": 65.47, "beta": 65.23, "gamma": 89.07}, "sites": [["Ag", "1a", 0, 0, 0], ["Ag", "1a", 0.2428, 0.7345, 0.5073], ["Ni", "1a", 0.4727, 0.5144, 0.9991], ["Ge", "1a", 0.7551, 0.2625, 0.4943], ["S", "1a", 0.1318, 0.166, 0.2567], ["S", "1a", 0.435, 0.9021, 0.732], ["S", "1a", 0.6397, 0.5945, 0.2348], ["S", "1a", 0.8254, 0.3792, 0.7589]], "relaxed_in": "r²SCAN", "before_relaxation": {"source": "a calculated one from the Alexandria database", "space_group": "I-4", "cell": {"a": 5.661, "c": 10.569}, "sites": [["Ag", "2a", 0, 0, 0], ["Ag", "2c", 0, 0.5, 0.25], ["Ni", "2b", 0, 0, 0.5], ["Ge", "2d", 0, 0.5, 0.75], ["S", "8g", 0.2054, 0.2478, 0.6222]]}}, "notes_on_the_results": {"notes": ["The crystal's relaxation began in space group I-4 with 8 atoms in the primitive cell, and didn't keep that symmetry.", "Through its 4 S, each Ag shares corners with 4 Ag (Ag–S–Ag 95 to 101°), 4 Ni and 4 Ge. Through its 4 S, Ni shares corners with 8 Ag and 4 Ge. Through its 4 S, Ge shares corners with 8 Ag and 4 Ni.", "The formation energy is relative to fcc Ag, ferromagnetic fcc Ni, diamond Ge and orthorhombic S₈.", "Without a U, the gap in r²SCAN of a compound with moments on an open d shell can be several times too narrow.", "The search for the ground state also went on from the structure and moments of another calculation of this crystal, which had ended lower than its usual starts, and whose times aren't counted here."]}, "run_times": {"relaxation_and_ground_state": ["The learned potential PET-OMat, first guess at the structure, which DFT may not use (8 atoms): 11 s on 4 vCPUs (AMD EPYC).", "r²SCAN single point (8 atoms, 4×4×4 k-mesh, spin-polarised): 1.9 min on 4 vCPUs (AMD EPYC).", "r²SCAN single point, 2 runs (spin-polarised, light settings): 18 s (16 atoms, 128 k-points) and 50 s (32 atoms, 64 k-points) on 16 vCPUs (AMD EPYC).", "r²SCAN relaxation, 4 runs (spin-polarised): from 18 s (8 atoms, 245 k-points, 6 steps) to 82 s (16 atoms, 75 k-points, 5 steps) on 16 vCPUs, summing to 4.0 min.", "r²SCAN single point, 6 runs: from 11 s (8 atoms, 245 k-points, light settings) to 3.8 min (16 atoms, 140 k-points, spin-polarised) on 4 vCPUs, summing to 9.6 min.", "r²SCAN single point, 6 runs (spin-polarised): from 19 s (8 atoms, 600 k-points) to 2.1 min (16 atoms, 324 k-points) on 16 vCPUs (AMD EPYC), summing to 5.3 min.", "r²SCAN single point with band energies (16 atoms, 140 k-points, bands at 234 k-points, spin-polarised): 2.6 min on 16 vCPUs (Intel Xeon).", "r²SCAN single point with band energies, 2 runs (16 atoms, 140 k-points, spin-polarised): 3.2 min (bands at 45 k-points) and 5.1 min (bands at 59 k-points) on 4 vCPUs (Intel Xeon).", "Together these used 4.8 vCPU-hours."]}}